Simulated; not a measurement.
{"formula": "NaNiHP2O7", "space_group": "P-1", "property": "magnetic ordering temperature, exchange couplings and magnons", "method": {"name": "r²SCAN+U (U = 2.4 eV on Ni) fit to collinear orders' energies, with a classical Monte Carlo", "program": "The DFT code and UppASD 6.0.2", "known_error": "On oxides and fluorides with a U it was mostly too low, and came within a quarter of the measured ordering temperature for 7 of 9 in our first test but only 1 of 11 in a second, where it gave 0.1 to 2 times the measured one, and it was far too high for a ferromagnetic iodide."}, "notes": ["The couplings are from the energies of collinear orders, with the relaxed crystal held. 22 runs were made, in cells of up to 48 atoms. The k-meshes have 24 to 48 points.", "The magnons are from linear spin-wave theory without anisotropy.", "The Curie–Weiss temperature is much rougher than an ordering temperature, and can have the wrong sign where couplings compete.", "A coupling's neighbours are the number of such pairs that an atom of its first site has, on average.", "With the same couplings, quantum spins S would have mean-field and Curie–Weiss temperatures (S + 1)/S times as large as these classical ones.", "With a U the couplings and magnons may still be too strong. Classical spins order too low, which can hide that in the temperature.", "The remaining notes are on the crystal's structure and ground state.", "In our tests on oxides of divalent Mn or Ni, the gap in r²SCAN with a U was mostly too narrow, by up to 1.8 eV.", "r²SCAN+U can choose the wrong magnetic order, or give one to a crystal that really has none."], "values": {"neel_temperature_K": 11, "mean_field_temperature_K": 16, "curie_weiss_temperature_K": -8.5, "model_keeps_the_order": true, "magnon_bandwidth_meV": 5.0, "fastest_magnon_speed_km_per_s": 2.2, "slowest_magnon_speed_km_per_s": 0.97, "mean_spins_with_what_they_induce_μB": {"Ni": 2.0}, "chief_couplings": [{"pair": "Ni–Ni", "distance_Å": 3.2, "neighbours": 1, "spins": "parallel", "J_meV": 0.86}, {"pair": "Ni–Ni", "distance_Å": 4.97, "neighbours": 1, "spins": "parallel", "J_meV": 0.07}, {"pair": "Ni–Ni", "distance_Å": 5.23, "neighbours": 1, "spins": "opposed", "J_meV": -0.55}, {"pair": "Ni–Ni", "distance_Å": 5.25, "neighbours": 1, "spins": "opposed", "J_meV": -0.25}, {"pair": "Ni–Ni", "distance_Å": 6.45, "neighbours": 2, "spins": "opposed", "J_meV": -0.51}, {"pair": "Ni–Ni", "distance_Å": 6.51, "neighbours": 2, "spins": "parallel", "J_meV": 0.0}, {"pair": "Ni–Ni", "distance_Å": 6.59, "neighbours": 2, "spins": "opposed", "J_meV": -0.65}, {"pair": "Ni–Ni", "distance_Å": 7.08, "neighbours": 1, "spins": "parallel", "J_meV": 0.0}]}, "structure": {"cell": {"a": 6.455, "b": 6.508, "c": 6.585, "alpha": 67.04, "beta": 84.05, "gamma": 87.74}, "sites": [["Na", "2i", 0.1609, 0.3144, 0.2393], ["Ni", "2i", 0.3569, 0.7134, 0.3902], ["H", "2i", 0.2165, 0.5734, 0.8002], ["P", "2i", 0.1396, 0.2602, 0.7196], ["P", "2i", 0.3809, 0.8364, 0.8661], ["O", "2i", 0.04, 0.7631, 0.3993], ["O", "2i", 0.0912, 0.3815, 0.8745], ["O", "2i", 0.2067, 0.0132, 0.8749], ["O", "2i", 0.301, 0.7232, 0.7168], ["O", "2i", 0.33, 0.3634, 0.5523], ["O", "2i", 0.3835, 0.6664, 0.0988], ["O", "2i", 0.4185, 0.0454, 0.2478]], "relaxed_in": "r²SCAN+U (U = 2.4 eV on Ni)", "starting_structure": "a calculated one from the Alexandria database"}, "ground_state": {"method": "r²SCAN+U", "program": "dft", "energy_above_hull_meV_per_atom": 0, "magnetic_order": "antiferromagnetic"}, "notes_on_the_results": {"notes": ["They are fitted to E = −Σ J e·e over pairs of unit vectors, so a positive J favours parallel spins. There are 11 couplings, out to 7.2 Å, which take in those of longer bonds. Of the couplings, 3 are too small to tell from none, and taken as none. The fit misses the energies by 0.00 meV per spin, where those energies span 3.7 meV per spin.", "All of one atom's couplings add up to: Ni +4.07 meV. In such a sum each counts as positive where it favours this order. In the model, parallel spins lie 3.1 meV per spin above this order, with the structure held.", "In the model this order is stable against every small turn, so no spiral, canting or other order lies lower."]}, "run_times": {"this_property": ["r²SCAN+U single point, 22 runs (spin-polarised): from 16 s to 40 s (both of those: 48 atoms, 24 k-points) on 16 vCPUs (Intel Xeon), summing to 9.1 min.", "UppASD, classical Heisenberg Monte Carlo temperature scan with the model's ground state and spin waves (4 spins and 22 couplings per cell, supercells of some thousands of spins): 18 s on 16 vCPUs (AMD EPYC).", "Together these used 2.5 vCPU-hours."]}}